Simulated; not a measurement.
{"formula": "Hf4RhAu", "space_group": "P4/mmm", "property": "plasma frequency and Fermi velocity", "method": {"name": "r²SCAN", "program": "The DFT code and BoltzTraP2 26.3.1", "known_error": "In our tests on 28 metals, its plasma frequencies missed the measured ones by 13% in the median and were mostly too high, most of all in the magnets Fe and FeSn, at 1.7 and 2.6 times the measured."}, "notes": ["BoltzTraP2 interpolated the bands from 424 irreducible k-points. The sums over the Fermi surface are at 300 K, without spin–orbit coupling. The plasma frequency is Drude's, unscreened. All electrons are taken to have one mean free path λ, which isn't calculated. Correlations that make electrons heavier are left out."], "structure": {"cell": {"a": 3.236, "c": 11.162}, "sites": [["Hf", "2g", 0, 0, 0.3309], ["Hf", "2h", 0.5, 0.5, 0.1482], ["Rh", "1a", 0, 0, 0], ["Au", "1d", 0.5, 0.5, 0.5]], "relaxed_in": "r²SCAN", "starting_structure": "a calculated one from the Alexandria database"}, "values": {"plasma_frequency_eV": 3.94, "rms_fermi_velocity_1e5_m_per_s": 4.84, "resistivity_times_mean_free_path_1e-16_ohm_m2": 15.9, "lowest_plasma_frequency_eV": 2.61, "highest_plasma_frequency_eV": 4.45, "resistivity_times_mean_free_path_along_best_axis_1e-16_ohm_m2": 12.5, "resistivity_times_mean_free_path_along_worst_axis_1e-16_ohm_m2": 35.0}, "ground_state": {"method": "r²SCAN", "program": "dft", "energy_above_hull_meV_per_atom": 0, "magnetic_order": "none"}, "notes_on_the_results": {"notes": ["The plasma frequency is 4.45 eV in the ab plane and 2.61 along c, with a root mean square of 3.94. On their own k-mesh, these sums have 0.49 states per eV and atom at the Fermi level.", "The resistivity times λ is 12.5 × 10⁻¹⁶ Ω m² in the ab plane and 35.0 along c, with a harmonic mean of 15.9."]}, "run_times": {"this_property": ["r²SCAN single point with band energies, 2 runs (6 atoms, 392 k-points): 23 s (bands at 72 k-points) and 34 s (bands at 180 k-points) on 4 vCPUs (AMD EPYC).", "r²SCAN single point with band energies, 3 runs (6 atoms, 392 k-points): from 11 s (bands at 320 k-points) to 14 s (bands at 424 k-points) on 16 vCPUs (AMD EPYC), summing to 37 s.", "BoltzTraP2, band interpolation and Boltzmann transport, 3 runs (6 atoms, 5 bands): from 4 s (72 irreducible k-points) to 5 s (424 irreducible k-points) on 4 vCPUs (AMD EPYC), summing to 13 s.", "Together these used 15 vCPU-minutes."]}}